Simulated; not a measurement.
{"formula": "LaBi2IO8", "space_group": "Cmmm", "property": "band gap", "method": {"name": "HSE06, without phonons or spin–orbit coupling, but for the values that name the coupling", "program": "dft", "known_error": "In our tests on 150 semiconductors to which it gave 1 to 4 eV, HSE06 missed the measured gap by 0.3 eV on average, and was up to about 1 eV too narrow in ionic ones."}, "notes": ["The change that spin–orbit coupling makes to the gap is from HSE06 made self-consistent with it.", "In our tests on 16 gaps under 4 eV, HSE06 with the coupling was 0.2 eV narrower than measured on average, and it can be 1 eV narrower in an ionic crystal.", "Coordinates of k are in the reciprocal axes of the conventional cell."], "structure": {"cell": {"a": 7.324, "b": 7.464, "c": 6.968}, "sites": [["La", "2a", 0, 0, 0], ["Bi", "4l", 0, 0.5, 0.2534], ["I", "2d", 0, 0, 0.5], ["O", "4i", 0, 0.32, 0], ["O", "4j", 0, 0.248, 0.5], ["O", "8o", 0.1774, 0, 0.2974]], "relaxed_in": "r²SCAN", "starting_structure": "a calculated one from the Alexandria database"}, "values": {"band_gap_eV": 2.12, "gap_type": "indirect", "valence_top_at": "zone-boundary point k = (0.5, 0.5, 0)", "conduction_bottom_at": "zone-boundary point k = (0, 1, 0)", "least_direct_gap_eV": 2.44, "least_direct_gap_at": "zone-boundary point k = (0.5, 0.5, 0)", "band_gap_with_spin_orbit_eV": 2.05, "least_direct_gap_with_spin_orbit_eV": 2.28}, "ground_state": {"method": "r²SCAN", "program": "dft", "energy_above_hull_meV_per_atom": 85, "band_gap_eV": 1.44, "band_gap_with_spin_orbit_eV": 1.38, "magnetic_order": "none"}, "run_times": {"this_property": ["HSE06 single point with band energies (12 atoms, 72 k-points, bands at 2 k-points): 26 s on 16 vCPUs (Intel Xeon).", "HSE06 single point (12 atoms, 32 k-points): 11 s on 16 vCPUs (Intel Xeon).", "HSE06+SOC single point (12 atoms, 32 k-points): 1.7 min on 16 vCPUs (Intel Xeon).", "Together these used 37 vCPU-minutes."]}}